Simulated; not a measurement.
{"formula": "Hf2ON2", "space_group": "P1", "property": "electric field gradients and quadrupole couplings", "method": {"name": "r²SCAN", "program": "dft", "known_error": "In our tests on 74 crystals, 83 quadrupole couplings of various elements lay typically 10% from the measured ones, and within 25% four times in five, though small ones can be far off."}, "notes": ["The gradients are for atoms at rest. Vzz is the tensor's principal value of largest size. A coupling is the size of eQVzz/h, for the isotope's tabulated quadrupole moment Q (Stone, IAEA, INDC(NDS)-0833, 2021). A site's number counts its element's sites in the structure's order.", "Spin–orbit coupling is left out, which can move the gradients at and beside Hf. In our tests it moved some heavy elements' by next to nothing, and Bi's in Bi₂Se₃ by over half.", "The remaining notes are on the crystal's structure and ground state.", "The gap in r²SCAN is typically 20 to 30% too narrow, by our tests."], "caution": "Some of these results are doubtful; see the notes after them.", "values": {"sites": {"Hf1": {"Vzz_1e21_V_per_m2": -29.0, "asymmetry": 0.21, "isotope": "177Hf", "quadrupole_coupling_size_MHz": 2362, "highest_NQR_line_MHz": 504}, "Hf2": {"Vzz_1e21_V_per_m2": -17.9, "asymmetry": 0.38, "isotope": "177Hf", "quadrupole_coupling_size_MHz": 1461, "highest_NQR_line_MHz": 308}, "Hf3": {"Vzz_1e21_V_per_m2": 25.8, "asymmetry": 0.69, "isotope": "177Hf", "quadrupole_coupling_size_MHz": 2098, "highest_NQR_line_MHz": 427}, "Hf4": {"Vzz_1e21_V_per_m2": -25.8, "asymmetry": 0.76, "isotope": "177Hf", "quadrupole_coupling_size_MHz": 2100, "highest_NQR_line_MHz": 422}, "Hf5": {"Vzz_1e21_V_per_m2": 30.9, "asymmetry": 0.44, "isotope": "177Hf", "quadrupole_coupling_size_MHz": 2519, "highest_NQR_line_MHz": 529}, "Hf6": {"Vzz_1e21_V_per_m2": 28.5, "asymmetry": 0.56, "isotope": "177Hf", "quadrupole_coupling_size_MHz": 2322, "highest_NQR_line_MHz": 481}, "Hf7": {"Vzz_1e21_V_per_m2": -10.1, "asymmetry": 0.59, "isotope": "177Hf", "quadrupole_coupling_size_MHz": 825, "highest_NQR_line_MHz": 170}, "Hf8": {"Vzz_1e21_V_per_m2": -25.8, "asymmetry": 0.54, "isotope": "177Hf", "quadrupole_coupling_size_MHz": 2098, "highest_NQR_line_MHz": 436}, "Hf9": {"Vzz_1e21_V_per_m2": -28.8, "asymmetry": 0.7, "isotope": "177Hf", "quadrupole_coupling_size_MHz": 2349, "highest_NQR_line_MHz": 477}, "Hf10": {"Vzz_1e21_V_per_m2": -17.2, "asymmetry": 0.78, "isotope": "177Hf", "quadrupole_coupling_size_MHz": 1398, "highest_NQR_line_MHz": 280}, "Hf11": {"Vzz_1e21_V_per_m2": -23.8, "asymmetry": 0.68, "isotope": "177Hf", "quadrupole_coupling_size_MHz": 1938, "highest_NQR_line_MHz": 395}, "Hf12": {"Vzz_1e21_V_per_m2": -19.7, "asymmetry": 0.96, "isotope": "177Hf", "quadrupole_coupling_size_MHz": 1603, "highest_NQR_line_MHz": 310}, "Hf13": {"Vzz_1e21_V_per_m2": 32.0, "asymmetry": 0.29, "isotope": "177Hf", "quadrupole_coupling_size_MHz": 2606, "highest_NQR_line_MHz": 554}, "Hf14": {"Vzz_1e21_V_per_m2": 32.3, "asymmetry": 0.38, "isotope": "177Hf", "quadrupole_coupling_size_MHz": 2635, "highest_NQR_line_MHz": 557}, "Hf15": {"Vzz_1e21_V_per_m2": 25.8, "asymmetry": 0.73, "isotope": "177Hf", "quadrupole_coupling_size_MHz": 2101, "highest_NQR_line_MHz": 425}, "Hf16": {"Vzz_1e21_V_per_m2": -10.8, "asymmetry": 0.5, "isotope": "177Hf", "quadrupole_coupling_size_MHz": 883, "highest_NQR_line_MHz": 184}, "O1": {"Vzz_1e21_V_per_m2": -1.64, "asymmetry": 0.96, "isotope": "17O", "quadrupole_coupling_size_MHz": 1.02, "highest_NQR_line_MHz": 0.27}, "O2": {"Vzz_1e21_V_per_m2": -1.88, "asymmetry": 0.96, "isotope": "17O", "quadrupole_coupling_size_MHz": 1.16, "highest_NQR_line_MHz": 0.31}, "O3": {"Vzz_1e21_V_per_m2": 2.08, "asymmetry": 0.79, "isotope": "17O", "quadrupole_coupling_size_MHz": 1.29, "highest_NQR_line_MHz": 0.353}, "O4": {"Vzz_1e21_V_per_m2": 1.76, "asymmetry": 0.97, "isotope": "17O", "quadrupole_coupling_size_MHz": 1.09, "highest_NQR_line_MHz": 0.29}, "O5": {"Vzz_1e21_V_per_m2": -1.82, "asymmetry": 0.88, "isotope": "17O", "quadrupole_coupling_size_MHz": 1.13, "highest_NQR_line_MHz": 0.304}, "O6": {"Vzz_1e21_V_per_m2": 2.29, "asymmetry": 0.81, "isotope": "17O", "quadrupole_coupling_size_MHz": 1.42, "highest_NQR_line_MHz": 0.386}, "O7": {"Vzz_1e21_V_per_m2": 1.86, "asymmetry": 0.97, "isotope": "17O", "quadrupole_coupling_size_MHz": 1.15, "highest_NQR_line_MHz": 0.306}, "O8": {"Vzz_1e21_V_per_m2": -2.19, "asymmetry": 0.99, "isotope": "17O", "quadrupole_coupling_size_MHz": 1.35, "highest_NQR_line_MHz": 0.359}, "N1": {"Vzz_1e21_V_per_m2": 1.25, "asymmetry": 0.9, "Vzz_axis": "at 78° to its shortest bond (to Hf)", "isotope": "14N", "quadrupole_coupling_size_MHz": 0.62, "highest_NQR_line_MHz": 0.604}, "N2": {"Vzz_1e21_V_per_m2": 1.38, "asymmetry": 0.5, "Vzz_axis": "at 63° to its shortest bond (to Hf)", "isotope": "14N", "quadrupole_coupling_size_MHz": 0.681, "highest_NQR_line_MHz": 0.596}, "N3": {"Vzz_1e21_V_per_m2": 1.46, "asymmetry": 0.3, "Vzz_axis": "at 69° to its shortest bond (to Hf)", "isotope": "14N", "quadrupole_coupling_size_MHz": 0.722, "highest_NQR_line_MHz": 0.596}, "N4": {"Vzz_1e21_V_per_m2": 1.07, "asymmetry": 0.35, "Vzz_axis": "at 30° to its shortest bond (to Hf)", "isotope": "14N", "quadrupole_coupling_size_MHz": 0.53, "highest_NQR_line_MHz": 0.444}, "N5": {"Vzz_1e21_V_per_m2": 1.78, "asymmetry": 0.14, "Vzz_axis": "at 68° to its shortest bond (to Hf)", "isotope": "14N", "quadrupole_coupling_size_MHz": 0.882, "highest_NQR_line_MHz": 0.691}, "N6": {"Vzz_1e21_V_per_m2": 1.25, "asymmetry": 0.42, "Vzz_axis": "at 79° to its shortest bond (to Hf)", "isotope": "14N", "quadrupole_coupling_size_MHz": 0.62, "highest_NQR_line_MHz": 0.53}, "N7": {"Vzz_1e21_V_per_m2": -1.44, "asymmetry": 0.73, "Vzz_axis": "at 53° to its shortest bond (to Hf)", "isotope": "14N", "quadrupole_coupling_size_MHz": 0.712, "highest_NQR_line_MHz": 0.663}, "N8": {"Vzz_1e21_V_per_m2": 1.21, "asymmetry": 0.73, "Vzz_axis": "at 81° to its shortest bond (to Hf)", "isotope": "14N", "quadrupole_coupling_size_MHz": 0.598, "highest_NQR_line_MHz": 0.558}, "N9": {"Vzz_1e21_V_per_m2": 1.44, "asymmetry": 0.08, "Vzz_axis": "at 61° to its shortest bond (to Hf)", "isotope": "14N", "quadrupole_coupling_size_MHz": 0.713, "highest_NQR_line_MHz": 0.549}, "N10": {"Vzz_1e21_V_per_m2": -1.24, "asymmetry": 0.66, "Vzz_axis": "at 37° to its shortest bond (to Hf)", "isotope": "14N", "quadrupole_coupling_size_MHz": 0.615, "highest_NQR_line_MHz": 0.562}, "N11": {"Vzz_1e21_V_per_m2": -1.43, "asymmetry": 0.63, "Vzz_axis": "at 52° to its shortest bond (to Hf)", "isotope": "14N", "quadrupole_coupling_size_MHz": 0.705, "highest_NQR_line_MHz": 0.639}, "N12": {"Vzz_1e21_V_per_m2": -1.2, "asymmetry": 0.9, "Vzz_axis": "at 51° to its shortest bond (to Hf)", "isotope": "14N", "quadrupole_coupling_size_MHz": 0.594, "highest_NQR_line_MHz": 0.58}, "N13": {"Vzz_1e21_V_per_m2": 1.27, "asymmetry": 0.31, "Vzz_axis": "at 79° to its shortest bond (to Hf)", "isotope": "14N", "quadrupole_coupling_size_MHz": 0.627, "highest_NQR_line_MHz": 0.519}, "N14": {"Vzz_1e21_V_per_m2": 1.48, "asymmetry": 0.5, "Vzz_axis": "at 75° to its shortest bond (to Hf)", "isotope": "14N", "quadrupole_coupling_size_MHz": 0.734, "highest_NQR_line_MHz": 0.642}, "N15": {"Vzz_1e21_V_per_m2": 1.25, "asymmetry": 0.74, "Vzz_axis": "at 70° to its shortest bond (to Hf)", "isotope": "14N", "quadrupole_coupling_size_MHz": 0.618, "highest_NQR_line_MHz": 0.578}, "N16": {"Vzz_1e21_V_per_m2": 1.67, "asymmetry": 0.63, "Vzz_axis": "at 62° to its shortest bond (to Hf)", "isotope": "14N", "quadrupole_coupling_size_MHz": 0.828, "highest_NQR_line_MHz": 0.751}}}, "structure": {"cell": {"a": 8.697, "b": 8.698, "c": 8.706, "alpha": 109.46, "beta": 109.44, "gamma": 109.44}, "sites": [["Hf", "1a", 0, 0, 0], ["Hf", "1a", 0.0024, 0.499, 0.4997], ["Hf", "1a", 0.046, 0.751, 0.2191], ["Hf", "1a", 0.2244, 0.9703, 0.6752], ["Hf", "1a", 0.2481, 0.7062, 0.9663], ["Hf", "1a", 0.2677, 0.233, 0.4878], ["Hf", "1a", 0.2856, 0.4671, 0.2504], ["Hf", "1a", 0.4765, 0.6824, 0.7277], ["Hf", "1a", 0.5059, 0.9309, 0.4324], ["Hf", "1a", 0.5115, 0.4409, 0.9394], ["Hf", "1a", 0.55, 0.2652, 0.2307], ["Hf", "1a", 0.7222, 0.9687, 0.1861], ["Hf", "1a", 0.758, 0.7123, 0.4596], ["Hf", "1a", 0.7695, 0.224, 0.9807], ["Hf", "1a", 0.7974, 0.478, 0.7624], ["Hf", "1a", 0.977, 0.1885, 0.7184], ["O", "1a", 0.2726, 0.7725, 0.7501], ["O", "1a", 0.2906, 0.1996, 0.2319], ["O", "1a", 0.4834, 0.1662, 0.934], ["O", "1a", 0.4826, 0.9946, 0.2104], ["O", "1a", 0.5342, 0.7387, 0.5207], ["O", "1a", 0.7101, 0.1833, 0.6989], ["O", "1a", 0.9864, 0.9847, 0.2427], ["O", "1a", 0.9951, 0.9436, 0.7436], ["N", "1a", 0.0218, 0.7576, 0.9603], ["N", "1a", 0.0308, 0.4467, 0.7323], ["N", "1a", 0.0325, 0.263, 0.0029], ["N", "1a", 0.2148, 0.4504, 0.4589], ["N", "1a", 0.2243, 0.2264, 0.7104], ["N", "1a", 0.2522, 0.677, 0.2006], ["N", "1a", 0.3097, 0.9976, 0.4844], ["N", "1a", 0.4955, 0.6884, 0.9836], ["N", "1a", 0.5168, 0.488, 0.1991], ["N", "1a", 0.5309, 0.4601, 0.698], ["N", "1a", 0.7259, 0.9446, 0.9208], ["N", "1a", 0.7415, 0.4806, 0.5045], ["N", "1a", 0.7696, 0.9604, 0.4373], ["N", "1a", 0.7922, 0.4895, 0.0181], ["N", "1a", 0.7971, 0.2505, 0.2408], ["N", "1a", 0.988, 0.7128, 0.4304]], "relaxed_in": "r²SCAN", "starting_structure": "a calculated one from the Materials Project"}, "ground_state": {"method": "r²SCAN", "program": "dft", "energy_above_hull_meV_per_atom": 1, "magnetic_order": "none"}, "notes_on_the_results": {"notes": ["By Löwdin's projections, N14's p orbital along the axis of Vzz holds 1.41 electrons, and the two across it 1.45 each on average; N16's p orbital along the axis of Vzz holds 1.41 electrons, and the two across it 1.45 each on average; N5's p orbital along the axis of Vzz holds 1.41 electrons, and the two across it 1.45 each on average. These counts move charge from anions to cations, so they compare only between sites with like neighbours, and to about 0.03 electron. In our tests an imbalance of under 0.2 electron followed the gradient poorly.", "Where the asymmetry is near 1, Vzz's sign and axis say little."]}, "run_times": {"this_property": ["r²SCAN single point with electric field gradients (40 atoms, 96 k-points): 91 s on 16 vCPUs (AMD EPYC).", "r²SCAN single point (40 atoms, 96 k-points): 2.4 min on 16 vCPUs (AMD EPYC).", "Together these used 63 vCPU-minutes."]}}